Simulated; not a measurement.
{"formula": "AgGa4Te7", "space_group": "Pmn2_1", "property": "effective masses", "method": {"name": "r²SCAN+rVV10 without spin–orbit coupling or phonons, as the bare bands' conductivity masses, averaged over each edge's carriers at 300 K", "program": "The DFT code and BoltzTraP2 26.3.1", "known_error": "We have no test on magnets, whose masses depend strongly on the functional."}, "notes": ["A carrier's mass is the harmonic mean over directions.", "The distance to the next band is the least at one k-point, among the states within 0.1 eV of the edge.", "The moments are held in their order, which a real crystal may have lost at 300 K. Another order, even of nearly the same energy, can halve or double a heavy mass.", "The remaining notes are on the crystal's structure and ground state.", "The ground state's band edges weren't searched for again with spin–orbit coupling, so its gap with that may be too wide. The ground state's two gaps alone don't show whether spin–orbit coupling has inverted the bands.", "r²SCAN+rVV10 can choose the wrong magnetic order, or give one to a crystal that really has none."], "caution": "Some of these results are doubtful; see the notes after them.", "values": {"electron_mass_mₑ": 0.68, "electron_masses_by_direction_mₑ": {"along a": 0.24, "along c": 6.1, "along b": 17}, "electron_density_of_states_mass_mₑ": 3.6, "effective_density_of_conduction_states_at_300_K_per_cm3": 1.7e+20, "distance_to_the_next_conduction_band_of_its_spin_eV": 0.0, "hole_mass_mₑ": 0.71, "hole_masses_by_direction_mₑ": {"along a": 0.25, "along c": 8.2, "along b": 42}, "hole_density_of_states_mass_mₑ": 2.8, "effective_density_of_valence_states_at_300_K_per_cm3": 1.2e+20, "distance_to_the_next_valence_band_of_its_spin_eV": 0.02}, "structure": {"cell": {"a": 15.969, "b": 7.39, "c": 6.993}, "sites": [["Ag", "2a", 0, 0.1685, 0], ["Ga", "4b", 0.1285, 0.672, 0.0856], ["Ga", "4b", 0.2395, 0.8298, 0.5716], ["Te", "2a", 0, 0.8147, 0.9099], ["Te", "4b", 0.1061, 0.6543, 0.4531], ["Te", "4b", 0.1399, 0.355, 0.9149], ["Te", "4b", 0.2336, 0.1686, 0.4492]], "relaxed_in": "r²SCAN+rVV10", "starting_structure": "a calculated one from the Alexandria database"}, "ground_state": {"method": "r²SCAN+rVV10", "program": "dft", "energy_above_hull_meV_per_atom": 105, "magnetic_order": "antiferromagnetic"}, "notes_on_the_results": {"notes": ["Spin–orbit coupling, which is left out, takes much of r²SCAN+rVV10's gap, so the real masses may be far from these, and even several times lighter.", "Two bands of one spin meet at the conduction bottom, to within 5 meV.", "The gap of these bands, 0.14 eV, is well under HSE06's, 0.47, so a light band's mass is probably too light.", "The magnetic cell is twice as large as the crystal's primitive cell. That folds the bands, so the next band can be the same one, brought from another wavevector.", "The remaining notes are on the crystal's structure and ground state.", "In r²SCAN+rVV10, a gap as narrow as this crystal's is often half the real one, or less."]}, "run_times": {"this_property": ["r²SCAN+rVV10 single point with band energies, 11 runs (48 atoms, 72 k-points, spin-polarised): from 10 min (bands at 1 k-point) to 31 min (bands at 128 k-points) on 16 vCPUs (Intel Xeon), summing to 3.9 h.", "BoltzTraP2, band interpolation and Boltzmann transport (48 atoms, 16 bands, 596 irreducible k-points): 10 s on 4 vCPUs (AMD EPYC).", "Together these used 62 vCPU-hours."]}}